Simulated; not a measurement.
{"formula": "Mg2Pd5Cu", "space_group": "Pbam", "property": "plasma frequency and Fermi velocity", "method": {"name": "r²SCAN", "program": "The DFT code and BoltzTraP2 26.3.1", "known_error": "In our tests on 28 metals, its plasma frequencies missed the measured ones by 13% in the median and were mostly too high, most of all in the magnets Fe and FeSn, at 1.7 and 2.6 times the measured."}, "notes": ["BoltzTraP2 interpolated the bands from 7092 irreducible k-points. The sums over the Fermi surface are at 300 K, without spin–orbit coupling. The plasma frequency is Drude's, unscreened. All electrons are taken to have one mean free path λ, which isn't calculated. Correlations that make electrons heavier are left out."], "structure": {"cell": {"a": 5.385, "b": 10.525, "c": 4.168}, "sites": [["Mg", "4g", 0.173, 0.1351, 0], ["Pd", "2b", 0, 0, 0.5], ["Pd", "4g", 0.1778, 0.3903, 0], ["Pd", "4h", 0.0969, 0.7422, 0.5], ["Cu", "2d", 0, 0.5, 0.5]], "relaxed_in": "r²SCAN", "starting_structure": "a calculated one from the Alexandria database"}, "values": {"plasma_frequency_eV": 4.55, "rms_fermi_velocity_1e5_m_per_s": 5.19, "resistivity_times_mean_free_path_1e-16_ohm_m2": 14.1, "lowest_plasma_frequency_eV": 4.05, "highest_plasma_frequency_eV": 4.85, "resistivity_times_mean_free_path_along_best_axis_1e-16_ohm_m2": 12.7, "resistivity_times_mean_free_path_along_worst_axis_1e-16_ohm_m2": 16.0}, "ground_state": {"method": "r²SCAN", "program": "dft", "energy_above_hull_meV_per_atom": 14, "magnetic_order": "none"}, "notes_on_the_results": {"notes": ["The plasma frequency is 4.85 eV along a, 4.70 along b and 4.05 along c, with a root mean square of 4.55. On their own k-mesh, these sums have 0.43 states per eV and atom at the Fermi level.", "The resistivity times λ is 12.7 × 10⁻¹⁶ Ω m² along a, 14.0 along b and 16.0 along c, with a harmonic mean of 14.1."]}, "run_times": {"this_property": ["r²SCAN single point with band energies, 27 runs (16 atoms, 192 k-points): from 13 s (bands at 64 k-points) to 76 s (bands at 591 k-points) on 16 vCPUs, summing to 15 min.", "BoltzTraP2, band interpolation and Boltzmann transport, 5 runs (16 atoms): from 7 s (10 bands, 64 irreducible k-points) to 47 s (11 bands, 2,608 irreducible k-points) on 4 vCPUs (Intel Xeon), summing to 82 s.", "BoltzTraP2, band interpolation and Boltzmann transport (16 atoms, 11 bands, 7,092 irreducible k-points): 2.8 min on 32 vCPUs (Intel Xeon).", "Together these used 5.6 vCPU-hours."]}}